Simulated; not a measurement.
{"formula": "Rb2Pd2Hg", "space_group": "R-3m", "property": "Bader charges", "method": {"name": "r²SCAN+rVV10, with Bader's analysis of the density", "program": "our DFT code", "known_error": "In our tests on over 100 crystals, our DFT code's and VASP's mean charges of an element differed by 0.01 e in the median, and by about 0.3 e at most, in perchlorates, where our DFT code's match a calculation with all the electrons."}, "notes": ["A Bader charge is not an oxidation state: in a salt it's usually smaller, and in an alloy it also counts how the atoms share the space.", "Our own script averages the atoms' charges, and gives any maximum of the density on a bond between two like atoms of a non-metal or metalloid to those atoms.", "The values leave out spin–orbit coupling."], "caution": "Some of these results are doubtful; see the notes after them.", "structure": {"cell": {"a": 4.678, "c": 30.668}, "sites": [["Rb", "6c", 0, 0, 0.4238], ["Pd", "6c", 0, 0, 0.3231], ["Hg", "3a", 0, 0, 0]], "relaxed_in": "r²SCAN+rVV10", "starting_structure": "a calculated one from the Alexandria database"}, "values": {"mean_charges_e": null}, "ground_state": {"method": "r²SCAN+rVV10", "program": "our DFT code", "energy_above_hull_meV_per_atom": 9, "magnetic_order": "ferromagnetic", "kind_of_order_is_decided_in_this_method": false}, "notes_on_the_results": {"notes": ["A run for this analysis departs from the ground state's: a moment differs by 0.16 μB. So one of the two isn't converged, or they are in different states. For that reason its figures, which follow, don't count as the crystal's values.", "Bader charges, in e, as each element's mean: Rb +0.50, Pd −0.40 and Hg −0.19.", "The atoms' regions have mean volumes, in Å³, of: Rb 56.6, Pd 25.7 and Hg 29.1.", "The remaining notes are on the crystal's structure and ground state.", "The magnetic order is undecided, since a rougher run with opposed spins, which are slight within the atomic spheres, ended near or below parallel spins and wasn't followed up. DFT often gives a metal weak moments that the real one lacks, so this one's may not be real."]}, "run_times": {"this_property": ["Our DFT code, r²SCAN+rVV10 single point with Bader charges (5 atoms, 578 k-points, spin-polarised): 15 s on 16 vCPUs (AMD EPYC)."]}}